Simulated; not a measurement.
{"formula": "TiGe2O6", "space_group": "C2/c", "property": "relaxed structure and formation energy", "method": {"name": "r²SCAN", "program": "dft", "known_error": "On oxides and halides in our tests, it missed measured formation enthalpies by 0.07 eV per atom and volumes by 1% on average. Its competing phases and elements may have used any of our builds. Put on one zero, their energies agreed within 0.13 meV per atom in nine of ten, but about one magnetic run in fifty ended in another state."}, "notes": ["A learned potential took the relaxation's first steps, and DFT finished it. No distortion of lower symmetry was looked for, except any that an order of spins or orbitals brings, so the crystal may be unstable against one.", "The hull is built from a list of measured and predicted phases of these elements, in the same method. Most of those were relaxed by a learned potential and then loosely by DFT, which in a few left the potential's cell as it was.", "In our tests the cohesive energies of 22 transition metals missed by 0.4 eV per atom on average, and a compound carries its elements' errors in proportion.", "A label such as O1 counts that element's sites, in the structure's order.", "The formation energy is relative to ω-Ti (lower in r²SCAN than its usual form), diamond Ge and O₂ molecules.", "The relaxed crystal is itself among the listed phases, one from the Materials Project.", "In a wide-gap oxide of Ti, V, Nb, Ta, Mo or W, the gap in r²SCAN is typically 0 to 15% below the measured edge of absorption, by our tests."], "values": {"formation_energy_eV_per_atom": -2.269, "energy_above_hull_meV_per_atom": 51, "cohesive_energy_eV_per_atom": 5.55, "band_gap_eV": 3.81, "gap_is_direct": false, "least_direct_gap_eV": 3.87, "density_g_per_cm3": 4.15, "volume_Å3_per_atom": 12.86, "magnetic_order": "none", "dimensions_of_bonding": 3, "is_polar": false, "nearest_neighbours_Å": {"Ge–O": 1.73, "Ti–O": 1.82}, "neighbours": {"Ti": "6 O (2 at 1.82, 2 at 2.02 and 2 at 2.10 Å) [TiO₆ octahedron, uneven bonds, angles 73 to 103°]", "Ge": "4 O (2 at 1.73, 1 at 1.74 and 1 at 1.77 Å) [GeO₄ tetrahedron, angles 104 to 115°]", "O1": "1 Ge at 1.77 Å and 2 Ti at 2.02 and 2.10 Å", "O2": "2 Ge at 1.73 Å (132° apart)", "O3": "1 Ge at 1.74 Å and 1 Ti at 1.82 Å (Ge–O–Ti 149°)"}, "shortest_distances_of_other_pairs_Å": {"Ge–Ge": 3.17, "Ti–Ge": 3.27, "Ti–Ti": 3.32}, "lowest_mixture_of_other_formulas": [{"formula": "GeO2", "space_group": "P4_2/mnm", "share_of_atoms": 0.667, "formation_energy_eV_per_atom": -1.818, "structure_is_from": "the Materials Project"}, {"formula": "TiO2", "space_group": "I4_1/amd", "share_of_atoms": 0.333, "formation_energy_eV_per_atom": -3.326, "structure_is_from": "the Materials Project"}], "energy_above_that_mixture_meV_per_atom": 51}, "structure": {"cell": {"a": 9.968, "b": 8.89, "c": 5.554, "beta": 109.84}, "sites": [["Ti", "4e", 0, 0.1019, 0.25], ["Ge", "8f", 0.2049, 0.4139, 0.2571], ["O", "8f", 0.1075, 0.0681, 0.6252], ["O", "8f", 0.1346, 0.4768, 0.9442], ["O", "8f", 0.1418, 0.23, 0.2448]], "relaxed_in": "r²SCAN", "before_relaxation": {"source": "a calculated one from the Alexandria database", "space_group": "C2/c", "cell": {"a": 10.127, "b": 8.994, "c": 5.613, "beta": 109.84}, "sites": [["Ti", "4e", 0, 0.104, 0.25], ["Ge", "8f", 0.2062, 0.415, 0.2599], ["O", "8f", 0.1071, 0.0666, 0.6229], ["O", "8f", 0.1352, 0.4743, 0.9445], ["O", "8f", 0.1405, 0.2321, 0.2469]]}}, "notes_on_the_results": {"notes": ["Through its 6 O, Ti shares edges with 2 Ti, and corners with 6 Ge. Through its 4 O, Ge shares corners with 3 Ti and 2 Ge (Ge–O–Ge 132°).", "The TiO₂ in the mixture lies 14 meV per atom below its usual form, which is in space group P4_2/mnm (COD 9001681).", "Another structure of this formula, one from the Materials Project in space group P2_1/c, is level with the crystal, and has nearly the same volume.", "No moments survive from a start with parallel spins.", "The band gap is indirect, from the zone-boundary point k = (1, 0, 0) to a point near k = (0, 0.62, 0). At their nearest, the two edges' k-points lie 0.27 Å⁻¹ apart. The least direct gap lies at the zone-boundary point k = (1, 0, 0). Here k is in the reciprocal axes of the conventional cell."]}, "run_times": {"relaxation_and_ground_state": ["The learned potential PET-MAD, first guess at the structure, which DFT may not use (18 atoms): 16 s on 4 vCPUs (Intel Xeon).", "r²SCAN single point (18 atoms, 36 k-points, spin-polarised): 14 s on 4 vCPUs (AMD EPYC).", "r²SCAN single point (18 atoms, 168 k-points): 6 s on 16 vCPUs (AMD EPYC).", "r²SCAN relaxation (18 atoms, 36 k-points, 6 steps): 7 s on 16 vCPUs (AMD EPYC).", "r²SCAN single point with band energies (18 atoms, 36 k-points, bands at 97 k-points): 9 s on 16 vCPUs (AMD EPYC).", "r²SCAN single point with band energies (18 atoms, 36 k-points, bands at 14 k-points): 10 s on 4 vCPUs (AMD EPYC).", "Together these used 8.5 vCPU-minutes."]}}